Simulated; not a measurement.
{"formula": "TmFeO3", "space_group": "Pnma", "property": "refractive index and optical absorption", "method": {"name": "r²SCAN+U by independent particles, moved to HSE06's gap, without excitons, local fields, phonons or spin–orbit coupling", "program": "our DFT code", "known_error": "We have no test on magnets or with 4f electrons held in the core, and in our tests on 54 other crystals with direct gaps over 1.2 eV, it missed the refractive index measured below the gap by 3% on average."}, "notes": ["In a magnet one shift for all transitions is crude, and those within an ion's own shell, which colour many such crystals, are missing. The 4f electrons of Tm are held in the core, so every transition from or to them is missing, and the real crystal can absorb light below these onsets.", "The onsets share the error of HSE06's gap. In our tests on 44 magnetic insulators of 3d metals, HSE06 missed the measured gap, mostly an edge of absorption, by 0.7 eV on average, and was usually too wide.", "Coordinates of k are in the reciprocal axes of the conventional cell.", "The remaining notes are on the crystal's structure and ground state.", "Tm is calculated as trivalent, with its 4f electrons held in the core, so their moment and levels are left out. Its PAW file is pslibrary's, regenerated with an added f projector that was set by agreement with VASP.", "Tm's empty 4f level may really lie below the conduction band, and narrow the gap.", "In our tests on oxides, the gap in r²SCAN with a U missed measured ones by 0.5 eV on average, and was about as often too wide as too narrow.", "r²SCAN+U can choose the wrong magnetic order, or give one to a crystal that really has none."], "structure": {"cell": {"a": 5.558, "b": 7.574, "c": 5.207}, "sites": [["Tm", "4c", 0.0724, 0.25, 0.4781], ["Fe", "4a", 0, 0, 0], ["O", "4c", 0.4532, 0.25, 0.6227], ["O", "8d", 0.1934, 0.5626, 0.6898]], "relaxed_in": "r²SCAN+U (U = 2.5 eV on Fe)", "starting_structure": "a measured one from the Crystallography Open Database"}, "values": {"refractive_index_at_long_wavelengths": 2.16, "electronic_permittivity": 4.69, "refractive_index_at_589_nm": 2.24, "refractive_index_at_589_nm_by_polarisation": {"along a": 2.27, "along b": 2.21, "along c": 2.25}, "birefringence_at_long_wavelengths": 0.053, "birefringence_at_589_nm": 0.062, "abbe_number": 19, "onset_of_direct_absorption_at_1_per_μm_eV": 3.73, "onset_above_band_gap_eV": 0.06, "onset_of_direct_absorption_at_10_per_μm_eV": 3.94, "direct_absorption_at_589_nm_per_μm": 0, "efficiency_of_an_ideal_solar_cell_0.5_μm_thick_by_direct_absorption_percent": 0.5}, "ground_state": {"method": "r²SCAN+U", "program": "our DFT code", "energy_above_hull_meV_per_atom": 0, "magnetic_order_without_4f_moments": "antiferromagnetic"}, "notes_on_the_results": {"notes": ["Every transition is moved up by 0.97 eV, which makes the least direct gap 3.67 eV, as in HSE06. That is also its band gap.", "The transition across r²SCAN+U's least direct gap, at the zone-boundary point k = (0, 0.5, 0.5), is weak: its Kane energy 2|p|²/m is 0.12 eV, as a mean over polarisations (0.00 along a, 0.32 along b and 0.03 along c). The first transition at that point whose mean Kane energy is 1 eV or more lies 1.28 eV higher.", "Some polarisation reaches 1 per μm at 3.71 eV, and at 3.86 eV all of them do, a spread of 0.15 eV. By axis, it is first reached at 3.72 eV along a, 3.71 eV along b and 3.86 eV along c.", "Up to 11 eV, the mean ε₂, smoothed, has peaks of 3.6 at 4.2 eV, 7.0 at 5.2 eV and 5.4 at 10.0 eV."]}, "run_times": {"this_property": ["Our DFT code, HSE06 single point (20 atoms, 32 k-points, spin-polarised): 2.3 min on 16 vCPUs (AMD EPYC).", "Our DFT code, r²SCAN+U single point with independent-particle optics, 2 runs (20 atoms, 200 k-points, spin-polarised): 49 s (1 k-point for the optics, 70 empty bands) and 28 min (92 empty bands) on 16 vCPUs (AMD EPYC).", "Together these used 8.4 vCPU-hours."]}}